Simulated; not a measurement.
{"layers_of": "N(CH3)2", "formula": "C2H6N", "series": "Only the coverage changes.", "face": "δ-Ni₂Si(100)", "about": "Part of a network of reactions for the thermal atomic layer deposition of Ni2Si on itself. The slab was cut from the crystal at rev-vdW-DF2's lattice (a = 5.016, b = 3.715, c = 7.040 Å), and is 6.9 Å thick, with its lowest 44% of atoms held and Ni outermost. In rev-vdW-DF2 it had the lowest surface energy, by only 1 to 3%, of 57 endings of 9 low-index faces that aren't polar, each in its smallest cell, at chemical potentials midway between those of the film's equilibria with its two neighbouring solids. In rev-vdW-DF2's tests of this slab with Cl, CO and an adatom, a finer k-mesh than the energies' moved an energy of adsorption by up to 0.007 eV (0.5%), a wider cell (where the site was the same) by 0.009 eV (0.7%), and more held layers by 0.07 eV (5.0%), where the percentages are of those energies' mean size. The film is taken to be this form of the crystal, though it may grow in another, or be amorphous.", "method": "Plane-wave PAW DFT in our DFT code. rev-vdW-DF2 made the structures and vibrations, from starts that learned potentials proposed, and r²SCAN+rVV10, optB88-vdW and RPBE are single points on those structures. optB88-vdW is close kin to rev-vdW-DF2, so their agreement shows little. RPBE has no dispersion, so it binds large fragments too weakly, to the slab and to each other. A star marks what is adsorbed. Energies are electronic, with no zero-point energy unless they say so. PET-MAD ran with D3 dispersion. The slab is Ni48Si24, with its lowest 32 atoms held, in a cell of 1.05 nm² by 25 Å, with a dipole correction. Its k-mesh is 2×2 shifted for structures and 3×3 for energies, which are extrapolated from a Gaussian smearing of 0.2 eV. Each energy had a search for lower electronic states. rev-vdW-DF2's also tested for a magnet, and the other methods have spin only where it found one. Each layer is the lowest that was found with every copy whole and touching the slab, and with no atom of the slab over about 1.8 Å from its site. It has to repeat with the cell, so an order that doesn't fit is missed. Copies may not come within bonding distance, of about 1.25 single bonds, except by metal, Si or B atoms, or as bare P. Nothing here tests a layer against breaking up, or against a compound of the film.", "known_errors": ["Against 9 binding energies of H, O and small molecules on Ru, Rh and Ir, derived from measurements, the mean absolute error was 0.33 eV (29% of the mean size) in rev-vdW-DF2, 0.49 (43%) in r²SCAN+rVV10, 0.33 (29%) in optB88-vdW and 0.29 (25%) in RPBE. In rev-vdW-DF2, all of them were too strong. RPBE's error is mostly that of NH₃ and two alkanes, which it binds too weakly or not at all. In rev-vdW-DF2, 7 differences between them of over 0.2 eV (0.61 on average) were 25% off, and 100% had the right sign. So rev-vdW-DF2 missed our pass mark (0.2 eV and 25%, with differences under 50% off and 85% right in sign). Trends between faces are barely tested. No measured case had a halogen, a precursor or a large ligand, or was on Mo or a compound.", "Against the 7 densest layers seen in vacuum on Ru and Rh, the mean absolute error was 0.10 of a layer (17% of the mean size) in rev-vdW-DF2, 0.14 (23%) in r²SCAN+rVV10, 0.10 (17%) in optB88-vdW and 0.08 (14%) in RPBE. Ours end where one more molecule binds by under 30 kT, partly at assumed temperatures, and Cl's and Br's were 56% and 31% too dense in rev-vdW-DF2, though slow sticking may limit the measured ones. Against 2 measured falls of binding with coverage on Ru, the mean absolute error was 0.18 eV (41% of the mean size) in rev-vdW-DF2, 0.15 (34%) in r²SCAN+rVV10, 0.18 (40%) in optB88-vdW and 0.07 (16%) in RPBE. So rev-vdW-DF2 met our pass mark (20% in the layers, and 0.2 eV and 50% in the falls). No measured case was of a large ligand, or on Mo or a compound.", "For 42 random fragments and faces, a search twice as long from another seed differed by 0.010 eV a copy on average over 216 counts (4% of their mean change with coverage), and 0.24 at worst, where no atom of the slab had moved by over 0.8 Å. Where one had, it was 0.037 eV a copy on average over 69 counts (11% of their mean change with coverage), and 0.23 at worst.", "In 54 random cases with no spin in the narrower cells, VASP's r²SCAN+rVV10 gave the changes in a copy's mean energy with coverage within 0.011 eV of this program's on average (2.4% of their mean size), and 0.05 eV at worst."], "search": "At each count the learned potential PET-MAD began 64 to 96 relaxations, of ordered and random arrangements and of changes to the lowest. Another learned potential also ranked the lowest, with short anneals. DFT relaxed up to 4 of each count, and a lower one may exist.", "reaction": "2 CH4(g) + NH3(g) → N(CH3)2* + 2.5 H2(g)", "how_to_read": "A further copy's energy is the mean for those added since the row before. Structures have z from the clean slab's highest atom, and leave out H. Distances between copies leave out H.", "clean_face_in_rev-vdW-DF2": {"sides_Å": [[10.24, 0.0], [-0.55, 10.22]], "repeats_of_its_smallest_cell": 4, "work_function_eV": 4.95, "highest_atoms_Å": "Ni 7.19 0.84 -2.36; Ni 4.50 3.40 -2.36; Ni 9.34 8.51 -2.36; Ni 1.80 5.95 -2.36; Ni 5.19 6.83 -1.86; Ni 2.49 9.38 -1.86; Ni 7.89 4.27 -1.86; Ni 0.35 1.72 -1.85; Ni 6.86 8.59 -1.33; Ni 4.71 0.92 -1.33; Ni 9.55 6.03 -1.33; Ni 2.01 3.48 -1.33; Si 8.38 10.20 -0.63; Si 6.24 2.53 -0.63; Si 0.85 7.64 -0.63; Si 3.54 5.09 -0.63; Si 4.67 8.98 -0.65; Si 2.52 1.31 -0.65; Si 7.36 6.42 -0.64; Si -0.17 3.87 -0.65; Ni 3.08 7.30 -0.69; Ni 0.39 9.86 -0.69; Ni 5.78 4.75 -0.69; Ni 8.47 2.20 -0.69; Ni 6.74 0.36 0.00; Ni 4.04 2.91 0.00; Ni 8.88 8.02 0.00; Ni 1.34 5.47 0.00"}, "layers": [{"copies": 1, "per_nm²": 1.0, "each_further_copy_eV": {"rev-vdW-DF2": 0.96, "r²SCAN+rVV10": 1.09, "optB88-vdW": 0.89, "RPBE": 2.21, "range": "1.32 eV, 103% of their mean size (0.20 eV without RPBE)", "signs": "agree"}, "in_rev-vdW-DF2": {"copies_by_their_bonds": {"N to 1 Ni and 1 Si": 1}, "bonds_to_the_slab_Å": {"N–Ni": "2.04", "N–Si": "1.84"}, "mean_bader_charge_e": -0.62, "work_function_eV": 4.42, "largest_move_of_a_slab_atom_Å": 0.15, "structure_Å": "C 4.80 7.38 1.86; N 3.96 8.23 1.00; C 3.07 9.03 1.86"}}, {"copies": 2, "per_nm²": 1.9, "each_further_copy_eV": {"rev-vdW-DF2": 1.01, "r²SCAN+rVV10": 1.12, "optB88-vdW": 0.95, "RPBE": 2.23, "range": "1.28 eV, 96% of their mean size (0.17 eV without RPBE)", "signs": "agree"}, "mean_of_all_copies_eV": {"rev-vdW-DF2": 0.99, "r²SCAN+rVV10": 1.1, "optB88-vdW": 0.92, "RPBE": 2.22}, "in_rev-vdW-DF2": {"copies_by_their_bonds": {"N to 1 Ni and 1 Si": 2}, "bonds_to_the_slab_Å": {"N–Ni": "2.02 to 2.03", "N–Si": "1.85 to 1.86"}, "to_the_nearest_other_copy_Å": "5.20", "mean_bader_charge_e": -0.64, "work_function_eV": 3.98, "largest_move_of_a_slab_atom_Å": 0.13, "structure_Å": "C 0.84 3.20 2.04; N 0.16 4.22 1.21; C -0.89 4.85 2.04; C 3.07 9.03 1.85; N 3.95 8.22 0.99; C 4.81 7.38 1.85"}}, {"copies": 3, "per_nm²": 2.9, "each_further_copy_eV": {"rev-vdW-DF2": 1.37, "r²SCAN+rVV10": 1.53, "optB88-vdW": 1.23, "RPBE": 2.67, "range": "1.44 eV, 85% of their mean size (0.30 eV without RPBE)", "signs": "agree"}, "mean_of_all_copies_eV": {"rev-vdW-DF2": 1.11, "r²SCAN+rVV10": 1.24, "optB88-vdW": 1.02, "RPBE": 2.37}, "in_rev-vdW-DF2": {"copies_by_their_bonds": {"N to 1 Ni and 1 Si": 3}, "bonds_to_the_slab_Å": {"N–Ni": "2.02 to 2.05", "N–Si": "1.87"}, "to_the_nearest_other_copy_Å": "3.46 to 3.99", "mean_bader_charge_e": -0.64, "work_function_eV": 3.64, "largest_move_of_a_slab_atom_Å": 0.62, "structure_Å": "C 7.52 9.00 2.49; N 8.67 9.24 1.62; C 9.85 9.59 2.42; C 0.90 3.27 2.04; N 0.17 4.25 1.21; C -0.89 4.85 2.04; C 3.08 8.99 1.83; N 3.95 8.16 0.98; C 4.64 7.20 1.85"}}, {"copies": 4, "per_nm²": 3.8, "each_further_copy_eV": {"rev-vdW-DF2": 1.46, "r²SCAN+rVV10": 1.72, "optB88-vdW": 1.49, "RPBE": 2.68, "range": "1.22 eV, 66% of their mean size (0.26 eV without RPBE)", "signs": "agree"}, "mean_of_all_copies_eV": {"rev-vdW-DF2": 1.2, "r²SCAN+rVV10": 1.36, "optB88-vdW": 1.14, "RPBE": 2.45}, "in_rev-vdW-DF2": {"copies_by_their_bonds": {"N to 1 Ni and 1 Si": 2, "N to 2 Ni": 2}, "bonds_to_the_slab_Å": {"N–Ni": "1.97 to 2.01", "N–Si": "1.88"}, "to_the_nearest_other_copy_Å": "3.62", "mean_bader_charge_e": -0.52, "work_function_eV": 3.63, "largest_move_of_a_slab_atom_Å": 0.47, "structure_Å": "C 5.82 8.47 2.04; N 5.13 9.47 1.20; C 4.10 10.11 2.04; C 0.97 3.36 2.04; N 0.29 4.36 1.20; C -0.74 5.00 2.04; C 0.59 8.35 2.34; N -0.36 9.07 1.48; C -1.12 9.98 2.34; C 5.98 3.25 2.34; N 5.03 3.96 1.48; C 4.26 4.87 2.34"}}, {"copies": 5, "per_nm²": 4.8, "each_further_copy_eV": {"rev-vdW-DF2": 2.18, "r²SCAN+rVV10": 2.23, "optB88-vdW": 2.01, "RPBE": 3.72, "range": "1.71 eV, 67% of their mean size (0.22 eV without RPBE)", "signs": "agree"}, "mean_of_all_copies_eV": {"rev-vdW-DF2": 1.4, "r²SCAN+rVV10": 1.54, "optB88-vdW": 1.31, "RPBE": 2.7}, "in_rev-vdW-DF2": {"copies_by_their_bonds": {"N to 1 Ni": 3, "N to 1 Ni and 1 Si": 2}, "bonds_to_the_slab_Å": {"N–Ni": "1.83 to 2.02", "N–Si": "1.83"}, "to_the_nearest_other_copy_Å": "3.36 to 3.47", "mean_bader_charge_e": -0.45, "work_function_eV": 3.7, "largest_move_of_a_slab_atom_Å": 0.25, "structure_Å": "C 5.83 6.54 1.78; N 6.70 5.73 0.91; C 7.55 4.89 1.77; C 0.99 1.41 1.77; N 1.86 0.61 0.91; C 2.72 -0.21 1.78; C 2.31 6.49 2.79; N 1.46 5.59 2.06; C 0.68 4.76 2.96; C 5.53 1.67 2.47; N 4.55 2.60 1.96; C 4.01 3.43 3.01; C 7.56 9.44 2.47; N 8.54 8.51 1.96; C 9.40 8.02 3.01"}}, {"copies": 6, "per_nm²": 5.7, "each_further_copy_eV": {"rev-vdW-DF2": 2.92, "r²SCAN+rVV10": 2.66, "optB88-vdW": 2.79, "RPBE": 4.82, "range": "2.16 eV, 66% of their mean size (0.26 eV without RPBE)", "signs": "agree"}, "mean_of_all_copies_eV": {"rev-vdW-DF2": 1.65, "r²SCAN+rVV10": 1.72, "optB88-vdW": 1.56, "RPBE": 3.05}, "in_rev-vdW-DF2": {"copies_by_their_bonds": {"N to 1 Ni": 4, "N to 1 Ni and 1 Si": 2}, "bonds_to_the_slab_Å": {"N–Ni": "1.82 to 2.05", "N–Si": "1.83"}, "to_the_nearest_other_copy_Å": "3.14 to 3.17", "mean_bader_charge_e": -0.41, "work_function_eV": 3.6, "moment_of_the_cell_μB": 0.17, "largest_move_of_a_slab_atom_Å": 0.22, "structure_Å": "C 5.75 0.37 2.85; N 6.88 0.48 1.98; C 8.09 0.55 2.76; C 2.70 5.65 2.76; N 1.49 5.59 1.98; C 0.36 5.49 2.85; C 5.12 3.66 2.77; N 4.11 2.94 2.02; C 3.20 2.25 2.90; C 9.97 8.79 2.77; N 8.96 8.06 2.02; C 8.05 7.37 2.91; C 10.45 2.47 1.70; N 9.40 3.13 0.90; C 8.27 3.66 1.71; C 2.88 8.76 1.71; N 4.01 8.24 0.90; C 5.05 7.57 1.70"}}, {"copies": 7, "per_nm²": 6.7, "each_further_copy_eV": {"rev-vdW-DF2": 4.91, "r²SCAN+rVV10": 5.24, "optB88-vdW": 4.99, "RPBE": 7.47, "range": "2.56 eV, 45% of their mean size (0.33 eV without RPBE)", "signs": "agree"}, "mean_of_all_copies_eV": {"rev-vdW-DF2": 2.12, "r²SCAN+rVV10": 2.22, "optB88-vdW": 2.05, "RPBE": 3.69}, "in_rev-vdW-DF2": {"copies_by_their_bonds": {"N to 1 Ni and 1 Si": 3, "N to 2 Ni": 2, "N to 1 Ni": 2}, "bonds_to_the_slab_Å": {"N–Ni": "1.97 to 2.02", "N–Si": "1.82 to 1.87"}, "to_the_nearest_other_copy_Å": "2.75 to 2.79", "mean_bader_charge_e": -0.48, "work_function_eV": 3.58, "largest_move_of_a_slab_atom_Å": 0.45, "structure_Å": "C 7.17 2.76 2.01; N 7.85 1.65 1.39; C 8.30 0.82 2.50; C 1.72 7.05 2.50; N 2.57 6.65 1.39; C 3.72 6.03 2.01; C 7.74 6.81 2.89; N 8.64 7.76 2.24; C 9.28 8.44 3.36; C 3.50 2.34 3.25; N 4.28 3.17 2.36; C 5.07 4.00 3.28; C 2.32 -0.56 1.50; N 1.80 0.55 0.72; C 0.66 1.01 1.50; C 1.23 3.74 2.12; N 0.34 4.37 1.16; C -0.75 4.93 1.92; C 5.76 8.46 1.92; N 5.14 9.52 1.16; C 4.46 10.37 2.12"}}, {"copies": 8, "per_nm²": 7.6, "mean_of_all_copies_eV": {"rev-vdW-DF2": 2.53, "r²SCAN+rVV10": 2.67, "optB88-vdW": 2.45, "RPBE": 4.14}, "in_rev-vdW-DF2": {"copies_by_their_bonds": {"N to 1 Ni and 1 Si": 4, "N to 1 Ni": 4}, "bonds_to_the_slab_Å": {"N–Ni": "1.95 to 2.04", "N–Si": "1.84 to 1.88"}, "to_the_nearest_other_copy_Å": "2.76 to 2.87", "mean_bader_charge_e": -0.5, "work_function_eV": 3.78, "largest_move_of_a_slab_atom_Å": 0.81, "structure_Å": "C 7.09 7.81 1.95; N 7.97 7.03 1.10; C 8.82 6.13 1.85; C 2.25 2.70 1.95; N 3.13 1.92 1.10; C 3.97 1.02 1.85; C 2.65 8.50 1.52; N 3.80 8.03 0.76; C 4.41 6.93 1.48; C 2.35 5.97 3.39; N 1.43 5.51 2.34; C 0.54 4.62 3.06; C 8.04 3.39 1.52; N 9.19 2.92 0.76; C 9.81 1.82 1.48; C 7.74 0.86 3.39; N 6.82 0.40 2.35; C 5.93 -0.50 3.07; C 5.89 4.83 2.77; N 4.92 3.82 2.40; C 4.70 3.12 3.68; C -0.69 8.23 3.68; N -0.47 8.93 2.40; C 0.49 9.94 2.77"}}], "denser_layers": "The search stopped once further copies bound over 3.5 eV more weakly than a lone one on PET-MAD. Beyond 6 in the cell further copies bind over 3.5 eV more weakly than a lone one in rev-vdW-DF2, so those rows are forced packings. A real layer may saturate well before that, or take up more by rebuilding the face further.", "whether_the_methods_agree_on_further_copies": {"margin_eV": 0.05, "on_each_member's_sign": {"agree": 7, "disagree": 0}, "on_each_pair's_order": {"agree": 19, "disagree": 0, "too_close_to_tell": 2}}, "doubts": ["Some of these results are doubtful; see the notes after them."], "notes_on_the_results": {"doubts": ["With 8 in the cell, atoms of the slab move by up to 0.8 Å, which the listed structures don't show. So those energies include a lifting of atoms or a rebuilding of the face, which wasn't searched for itself. They can lie several eV a cell above the lowest, so no further copy's energy is listed between such a row and the next."]}, "run_times": ["a search for a fragment's layers with the learned potential PET-MAD (144 atoms): 4,009 s on 16 vCPUs (AMD EPYC).", "anneals by molecular dynamics, and relaxations with a learned potential, and not DFT, 8 runs (81 to 144 atoms): 39 to 101 s each on one shared H100.", "relaxations with a learned potential, and not DFT, 8 runs (81 to 144 atoms): 1 to 2 s each on one shared H100.", "rev-vdW-DF2 relaxation of a slab in our DFT code, 29 runs (72 to 144 atoms): 23 to 255 s each on 16 vCPUs (AMD EPYC, Intel Xeon).", "rev-vdW-DF2 single point on a slab in our DFT code, with a search for lower electronic states, 10 runs (72 to 144 atoms): 17 to 1,262 s each on 16 vCPUs (AMD EPYC).", "r²SCAN+rVV10 single point on a slab in our DFT code, with a search for lower electronic states, 8 runs (72 to 144 atoms): 100 to 193 s each on 16 vCPUs (AMD EPYC).", "optB88-vdW single point on a slab in our DFT code, with a search for lower electronic states, 8 runs (72 to 144 atoms): 37 to 134 s each on 16 vCPUs (AMD EPYC, Intel Xeon).", "RPBE single point on a slab in our DFT code, with a search for lower electronic states, 8 runs (72 to 144 atoms): 30 to 50 s each on 16 vCPUs (AMD EPYC).", "r²SCAN+rVV10 single point on a slab in our DFT code, with a search for lower electronic states (126 atoms): 856 s on 32 vCPUs (AMD EPYC).", "optB88-vdW single point on a slab in our DFT code, with a search for lower electronic states (126 atoms): 189 s on 32 vCPUs (AMD EPYC).", "RPBE single point on a slab in our DFT code, with a search for lower electronic states (126 atoms): 165 s on 32 vCPUs (AMD EPYC)."]}